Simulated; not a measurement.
{"formula": "Ta2PdSe4S2", "space_group": "C2/m", "property": "electric field gradients and quadrupole couplings", "method": {"name": "r²SCAN+rVV10", "program": "dft", "known_error": "In our tests on 74 crystals, 83 quadrupole couplings of various elements lay typically 10% from the measured ones, and within 25% four times in five, though small ones can be far off."}, "notes": ["The gradients are for atoms at rest. Vzz is the tensor's principal value of largest size. A coupling is the size of eQVzz/h, for the isotope's tabulated quadrupole moment Q (Stone, IAEA, INDC(NDS)-0833, 2021). A site's number counts its element's sites in the structure's order.", "Spin–orbit coupling is left out, which can move the gradients at and beside Ta. In our tests it moved some heavy elements' by next to nothing, and Bi's in Bi₂Se₃ by over half."], "caution": "Some of these results are doubtful; see the notes after them.", "structure": {"cell": {"a": 12.446, "b": 3.345, "c": 10.578, "beta": 118.29}, "sites": [["Pd", "2a", 0, 0, 0], ["Ta", "4i", 0.3185, 0, 0.7104], ["Se", "4i", 0.2243, 0, 0.1302], ["Se", "4i", 0.3459, 0, 0.4678], ["S", "4i", 0.0167, 0, 0.2303]], "relaxed_in": "r²SCAN+rVV10", "starting_structure": "a calculated one from the Open Quantum Materials Database"}, "values": {"sites": {"Pd": {"Vzz_1e21_V_per_m2": null}, "Ta": {"Vzz_1e21_V_per_m2": -12.9, "asymmetry": 0.87, "isotope": "181Ta", "quadrupole_coupling_size_MHz": 989, "highest_NQR_line_MHz": 195}, "Se1": {"Vzz_1e21_V_per_m2": 13.3, "asymmetry": 0.1}, "Se2": {"Vzz_1e21_V_per_m2": -4.54, "asymmetry": 0.12}, "S": {"Vzz_1e21_V_per_m2": 6.87, "asymmetry": 0.82, "Vzz_axis": "at 23° to its shortest bond (to Pd)", "isotope": "33S", "quadrupole_coupling_size_MHz": 11.5, "highest_NQR_line_MHz": 6.38}}}, "ground_state": {"method": "r²SCAN+rVV10", "program": "dft", "energy_above_hull_meV_per_atom": 19, "magnetic_order": "none"}, "notes_on_the_results": {"notes": ["In 10²¹ V/m², Vzz comes out as −2.01 (asymmetry 0.58) at Pd. That isn't given as a value, since it's what is left of large parts that cancel, on which our codes have disagreed.", "By Löwdin's projections, S's p orbital along the axis of Vzz holds 1.40 electrons, and the two across it 1.53 each on average. These counts move charge from anions to cations, so they compare only between sites with like neighbours, and to about 0.03 electron. In our tests an imbalance of under 0.2 electron followed the gradient poorly.", "At Ta, Se1 and Se2, a coarser mesh of k-points may change the gradient by up to a quarter, or by 0.04 × 10²¹ V/m² where it is small.", "Where the asymmetry is near 1, Vzz's sign and axis say little.", "The remaining notes are on the crystal's structure and ground state.", "The crystal lies 19 meV per atom above another structure of this formula, one from OQMD in space group C2/m too but with its atoms arranged differently."]}, "run_times": {"this_property": ["r²SCAN+rVV10 single point with electric field gradients, 2 runs (9 atoms): 26 s (1,080 k-points) and 44 s (2,112 k-points) on 16 vCPUs (Intel Xeon).", "r²SCAN+rVV10 single point (9 atoms, 480 k-points): 22 s on 16 vCPUs (Intel Xeon).", "Together these used 25 vCPU-minutes."]}}